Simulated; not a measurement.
{"formula": "Y2CuAuAl6", "space_group": "P4mm", "property": "electron–phonon coupling and superconductivity", "method": {"name": "Harmonic phonons and their coupling to the electrons by linear response in r²SCAN, without spin–orbit coupling, and then the isotropic Eliashberg equations, with an assumed μ* of 0.13, the conventional value (arXiv:cond-mat/9604124), which we take at the phonons' root mean square energy", "program": "dft", "known_error": "In our tests on 39 superconductors it gave 0.3 to 5.5 times the measured transition temperature, and typically 1.3 times, on 20 its λ was typically 1.5 times the value inferred from experiment, and a few metals that hardly superconduct, or don't, got transitions of up to 12 K."}, "notes": ["The mesh of phonons stands for a supercell 12 Å wide. The electrons' smearing of 0.4 eV, with which the phonons were calculated, can hide a weak charge-density wave. For the sums over the Fermi surface, the phonons and their coupling were interpolated onto a much denser mesh.", "With an eighth of the points on the mesh for the Fermi surface, λ comes out within 1%. The full mesh's density of states is within 3% of the converged one. The phonons' own mesh wasn't refined. At q = (0, 0, 0.5), q = (0.5, 0, 0.5) and q = (0.5, 0.5, 0.5) in the reciprocal axes of the cell that is given, where a distortion would double the primitive cell, the phonons are merely interpolated, so an instability there could be missed.", "Spin–orbit coupling is left out, which may matter with Au.", "A transition temperature of zero means that none was found down to 0.1 K."], "structure": {"cell": {"a": 4.148, "c": 10.906}, "sites": [["Y", "1a", 0, 0, 0], ["Y", "1b", 0.5, 0.5, 0.4854], ["Cu", "1a", 0, 0, 0.3635], ["Au", "1b", 0.5, 0.5, 0.8676], ["Al", "1a", 0, 0, 0.578], ["Al", "1b", 0.5, 0.5, 0.092], ["Al", "2c", 0.5, 0, 0.2456], ["Al", "2c", 0.5, 0, 0.732]], "relaxed_in": "r²SCAN", "starting_structure": "a guess, made by putting other elements into another crystal's structure, and relaxing or resizing it with learned potentials"}, "values": {"electron_phonon_coupling_lambda": 0.25, "lambda_by_the_element_that_moves": {"Y": 0.07, "Cu": 0.02, "Au": 0.05, "Al": 0.11}, "three_lowest_branches_share_of_lambda_percent": 24, "most_strongly_coupled_share_of_the_zone_that_gives_half_of_lambda_percent": 39, "superconducting_temperature_K": 0.0, "superconducting_temperature_at_other_mu_star_K": {"0.10": 0, "0.16": 0}, "superconducting_temperature_anisotropic_K": 0.0, "sommerfeld_coefficient_with_phonon_enhancement_mJ_per_K2_per_mol_of_formula_units": 7.1, "states_of_both_spins_at_fermi_level_per_eV_per_atom": 0.24, "plasma_energy_eV": 4.3, "root_mean_square_fermi_speed_1e6_m_per_s": 0.74, "coupling_weighted_logarithmic_mean_phonon_energy_meV": 16, "coupling_weighted_root_mean_square_phonon_energy_meV": 23, "lambda_times_mean_square_phonon_energy_meV2": 130, "phonon_energy_below_which_half_of_lambda_lies_meV": 15, "highest_phonon_energy_meV": 48}, "ground_state": {"method": "r²SCAN", "program": "dft", "energy_above_hull_meV_per_atom": 1, "magnetic_order": "none"}, "run_times": {"this_property": ["r²SCAN single point, 2 runs (10 atoms): 12 s (64 k-points) and 45 s (432 k-points) on 4 vCPUs (Intel Xeon).", "r²SCAN relaxation (10 atoms, 196 k-points, 2 steps): 22 s on 4 vCPUs (Intel Xeon).", "r²SCAN DFPT electron–phonon coupling with its ground state, Boltzmann resistivity and Eliashberg equations (10 atoms, 216 k-points, 8-point q-mesh, 4,096-point fine k- and q-mesh): 30 min on 60 vCPUs (Intel Xeon).", "Together these used 30 vCPU-hours."]}}